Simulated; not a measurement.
{"material": "amorphous In₈₁Mg₁₉ oxide", "nominal_atomic_percent": {"In": 33.68, "Mg": 7.9, "O": 58.42}, "how_its_cells_were_made": "The learned potential PET-MAD-S 1.6 cooled 6 melts of about 101 atoms (starting temperature 3100 to 3500 K) at 67 to 210 K/ps, with its pressure corrected to DFT's, to 45% of their starting temperature, and then to 300 K in a few ps. VASP, in r²SCAN+rVV10 without spin, then relaxed each glass's atoms and volume at 0 K. Springs kept the hot anions from pairing. So fast a quench leaves more disorder than a real glass has, and the composition may really crystallise or unmix.", "cell": "Number 4 of 6. One cell's values scatter about the glass's.", "atoms_in_the_cell": {"In": 34, "Mg": 8, "O": 59}, "structure": {"method": "A learned potential's quench, last relaxed in r²SCAN+rVV10 by our DFT code.", "cubic_cell_side_angstrom": 10.905, "positions_angstrom": {"In": [[9.44, 5.15, 0.8], [8.66, 1.33, 5.88], [5.23, 6.48, 1.12], [3.91, 3.66, 4.67], [6.65, 1.5, 3.52], [7.77, 7.83, 3.34], [3.74, 1.84, 2.02], [5.4, 0.52, 6.69], [10.45, 8.83, 6.47], [10.82, 10.06, 10.2], [4.26, 5.72, 7.5], [8.91, 2.2, 0.98], [2.22, 9.06, 2.36], [10.39, 6.24, 3.79], [2.02, 5.41, 2.04], [9.31, 7.23, 8.98], [2.14, 0.52, 5.06], [7.99, 10.07, 0.52], [1.84, 5.91, 5.63], [2.78, 7.71, 10.14], [10.04, 10.65, 3.11], [9.61, 4.48, 6.43], [7.11, 6.51, 6.36], [5.84, 1.72, 9.58], [0.41, 2.88, 3.47], [0.95, 5.18, 9.16], [6.74, 4.86, 9.38], [3.08, 8.99, 6.91], [3.17, 0.23, 9.9], [5.03, 9.8, 1.31], [6.08, 8.75, 9.16], [8.85, 2.2, 8.89], [7.06, 4.52, 3.6], [1.04, 2.48, 0.0]], "Mg": [[7.67, 9.41, 6.11], [0.42, 0.81, 7.42], [10.77, 7.75, 1.14], [6.32, 3.42, 6.64], [4.71, 6.82, 4.31], [3.76, 4.0, 10.6], [3.23, 2.73, 7.57], [5.28, 9.68, 4.21]], "O": [[4.15, 8.44, 2.93], [7.74, 4.64, 7.4], [3.12, 5.46, 3.84], [4.87, 8.13, 10.84], [2.47, 3.45, 1.26], [3.93, 10.32, 5.5], [9.48, 10.68, 6.95], [6.1, 9.61, 7.34], [4.77, 2.36, 5.99], [6.06, 10.67, 10.51], [9.2, 0.63, 10.29], [6.9, 0.11, 5.1], [2.49, 2.25, 3.75], [9.96, 2.51, 7.22], [0.23, 4.49, 4.97], [6.38, 8.09, 4.95], [6.16, 6.29, 2.91], [5.61, 5.17, 5.49], [9.14, 9.15, 4.4], [2.54, 6.46, 8.53], [10.21, 1.39, 4.43], [3.58, 7.21, 6.0], [3.19, 6.05, 0.49], [8.57, 7.84, 7.02], [2.93, 4.42, 6.5], [6.85, 9.06, 1.98], [9.23, 6.88, 2.15], [1.43, 8.82, 0.33], [5.03, 0.34, 2.91], [4.22, 1.11, 8.36], [7.44, 2.85, 10.26], [1.2, 10.35, 3.54], [5.51, 4.76, 0.13], [7.55, 2.9, 4.95], [1.13, 0.76, 9.55], [1.11, 7.25, 2.6], [0.08, 6.3, 10.71], [10.83, 8.65, 8.69], [3.49, 9.29, 8.91], [8.12, 0.71, 2.2], [10.14, 3.42, 10.37], [5.33, 3.15, 3.08], [0.39, 7.28, 5.37], [5.06, 3.89, 8.39], [0.09, 4.65, 2.33], [9.96, 9.58, 1.23], [8.32, 3.87, 2.06], [1.3, 9.98, 6.57], [1.85, 1.76, 6.62], [4.21, 2.02, 10.86], [8.04, 8.69, 9.88], [2.17, 3.54, 9.37], [8.48, 5.76, 4.76], [8.25, 5.92, 10.2], [7.08, 1.73, 7.66], [5.95, 6.73, 8.24], [10.48, 5.74, 7.8], [10.9, 1.7, 1.69], [3.12, 10.74, 1.09]]}}, "density": {"method": "The volume that VASP's r²SCAN+rVV10 gave after the learned potential's quench.", "known_error": "It was 4% from the measured density (root mean square) in 45 oxide glasses and dense films.", "g_per_cm3": 6.46}, "thermal_conductivity": {"method": "Calculated by the harmonic theory of Allen and Feldman, in r²SCAN+rVV10 without spin, by our plane-wave PAW DFT code. That relaxed the cell's atoms again at its volume, to 0.003 eV/Å, and found its force constants by perturbation theory, at 500 eV and Γ. They were interpolated to 4×4×4 wavevectors, with the long-ranged forces of the Born charges. A mode's diffusivity sums its couplings to the others by the heat flux, and we gave that sum's delta function a Gaussian's standard deviation of 1 meV, which is four spacings of the lower half of the modes. The modes have Bose–Einstein statistics, and the structure is frozen at every temperature. Anharmonicity, the long free paths of sound waves, any electrons' heat and a film's interfaces are left out.", "known_error": "It usually reads low, and it failed its check on films. For about 55 bulk oxide glasses at room temperature, it gave a median 0.8 of the measured value, and 0.65 to 1.1 for eight in ten. About a quarter of those were measured as diffusivities, which we multiplied by our own heat capacities. For 19 oxide and nitride films the median was 0.8 too, but that range was 0.5 to 1.6, and it predicted the changes between one laboratory's films no better than assuming none. In–Zn and In–Ga–Zn oxides read 0.45 to 0.75, and no oxide of Hf or Zr could be checked. Other temperatures are nearly unchecked, and the cold values can be much lower still, as Si₃N₄'s was at 100 K.", "cautions": ["Some of these results are doubtful; see the notes after them."], "at_300_k_w_per_m_k": 0.788, "along_x_y_and_z_at_300_k_w_per_m_k": [0.804, 0.805, 0.756], "by_temperature_w_per_m_k": {"100 K": 0.439, "150 K": 0.579, "200 K": 0.677, "250 K": 0.743, "300 K": 0.788, "400 K": 0.842, "500 K": 0.871, "600 K": 0.888}, "notes_on_the_results": {"cautions": ["In this cell, the Bragg reflections are near or over our limit for a glass, so there may be some crystalline order."]}}, "dielectric_response": {"method": "Perturbation theory in r²SCAN+rVV10 by our DFT code, on a shifted 2×2×2 mesh, with the ions' part from the harmonic modes at Γ. One soft mode can dominate that part in a cell.", "known_error": "These weren't themselves checked against measurements. In 356 oxide cells both constants were a median 2% above those of a method in VASP, whose static constant erred by about 25% against measured oxides. That one was 1.6 to 1.8 times too high for five of nine films with much La or Zr, and only 0.4 to 0.6 of the four highest measured constants, those of Nb₂O₅, SrTa₂O₆, LaLuO₃ and a bismuth borate.", "electronic_dielectric_constant": 4.32, "static_dielectric_constant": 16.1, "mean_born_charges_e": {"In": 3.22, "Mg": 2.11, "O": -2.14}}, "notes_on_the_results": {"remarks": ["1 of the 6 melts showed Bragg peaks at first, and ended amorphous only when cooled again, faster."]}, "run_times": ["r²SCAN+rVV10 relaxation, perturbation theory with a field and Allen–Feldman sums in our DFT code (101 atoms): 724 s on 16 vCPUs (AMD EPYC)."]}